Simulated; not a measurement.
{"formula": "LaIrAl11", "space_group": "C2/m", "property": "Mössbauer parameters", "of": {"nucleus": "193Ir"}, "method": {"name": "r²SCAN", "program": "dft", "known_error": "These runs use's own PAW data, which differ from the ground state's."}, "notes": ["Spin–orbit coupling is left out, which can move the gradients at and beside Ir. In our tests it moved some heavy elements' by next to nothing, and Bi's in Bi₂Se₃ by over half.", "The line was fitted to shifts from −2.26 to +0.26 mm/s, so one outside that range may be further off."], "structure": {"cell": {"a": 5.185, "b": 12.668, "c": 7.233, "beta": 110.4}, "sites": [["La", "2a", 0, 0, 0], ["Ir", "2d", 0, 0.5, 0.5], ["Al", "2c", 0, 0, 0.5], ["Al", "4e", 0.25, 0.25, 0], ["Al", "8j", 0.1114, 0.3893, 0.2321], ["Al", "8j", 0.1837, 0.175, 0.3597]], "relaxed_in": "r²SCAN", "starting_structure": "a calculated one from the Alexandria database"}, "values": {"sites": {"Ir": {"isomer_shift_mm_per_s": 0.28, "quadrupole_splitting_mm_per_s": 0.46, "Vzz_1e21_V_per_m2": 2.86, "asymmetry": 0.47, "Vzz_axis": "at 44° to its shortest bond (to Al)"}}}, "ground_state": {"method": "r²SCAN", "program": "dft", "energy_above_hull_meV_per_atom": 42, "magnetic_order": "none"}, "notes_on_the_results": {"notes": ["The parameters are for atoms at rest. Velocities are for the γ ray of 73 keV. The splitting has the sign of eQVzz, for the ground level's tabulated quadrupole moment Q of +751 mb (Stone, IAEA, INDC(NDS)-0833, 2021).", "At Ir, a coarser mesh of k-points changes the quadrupole splitting by 0.08 mm/s.", "By Löwdin's projections in the DFT code, Ir's d orbitals hold 8.19 electrons, and dxy + dx²−y² − (dxz + dyz)/2 − dz² is −0.05, with z along the axis of Vzz. These counts move charge from anions to cations, so they compare only between sites with like neighbours, and to about 0.03 electron. A positive imbalance makes Vzz more positive, but uneven p orbitals, which aren't counted, often outweigh it.", "The isomer shift is against Ir metal, from the density at the nucleus by a straight line that is fitted to the measured shifts of 7 sites. So few sites make the known error itself unsure, and five of them are complex ions, which we calculated in salts of our own choice."]}, "run_times": {"this_property": ["r²SCAN single point with electric field gradients (13 atoms, 900 k-points): 50 s on 4 vCPUs (Intel Xeon).", "r²SCAN single point with electric field gradients on a coarser k-mesh as a check (13 atoms, 384 k-points): 27 s on 4 vCPUs (Intel Xeon).", "r²SCAN single point (13 atoms, 450 k-points): 14 s on 16 vCPUs (AMD EPYC).", "Together these used 8.9 vCPU-minutes."]}}